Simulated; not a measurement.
{"formula": "NaCeCl4", "space_group": "P-1", "property": "effective masses", "method": {"name": "r²SCAN+U without spin–orbit coupling or phonons, as the bare bands' conductivity masses, averaged over each edge's carriers at 300 K", "program": "The DFT code and BoltzTraP2 26.3.1"}, "notes": ["A carrier's mass is the harmonic mean over directions.", "The distance to the next band is the least at one k-point, among the states within 0.1 eV of the edge.", "A density-of-states mass is that of one band with both spins which would hold as many carriers.", "The moments are held in their order, which a real crystal may have lost at 300 K. Another order, even of nearly the same energy, can halve or double a heavy mass.", "Values are capped at 50 mₑ. A heavier mass is only rough, and the interpolation's noise can make it far too light.", "These masses can depend strongly on the U, and with the same U two codes differed by a quarter in one of our tests. Real carriers in such a crystal may hop as small polarons, which are left out.", "Coordinates of k are in the reciprocal axes of the conventional cell.", "The remaining notes are on the crystal's structure and ground state.", "In our tests on UO₂, CeO₂ and CeF₃, the gap in r²SCAN+U was about 1 to 3 eV too narrow (against the measured gaps in Chen and Kaltsoyannis, J. Phys. Chem. C 126, 11426, 2022; Lukens et al., Chemical Science, 2023; and Itoh et al., Journal of Luminescence, 2009).", "r²SCAN+U can choose the wrong magnetic order, or give one to a crystal that really has none."], "caution": "Some of these results are doubtful; see the notes after them.", "values": {"electron_mass_mₑ": "over 50", "electron_masses_by_direction_mₑ": {"at 3° from a": "over 50", "at 2° from the normal to the ac plane": "over 50", "along c": "over 50"}, "electron_density_of_states_mass_mₑ": 19, "effective_density_of_conduction_states_at_300_K_per_cm3": 2.2e+21, "conduction_bottom_at": "zone-boundary point k = (0, 0, 0.5)", "distance_to_the_next_conduction_band_of_its_spin_eV": 0.03, "distance_to_the_conduction_bottom_of_the_other_spin_eV": 0.86, "hole_mass_mₑ": "over 50", "hole_masses_by_direction_mₑ": {"at 9° from the normal to the ac plane": "over 50", "at 9° from a": "over 50", "normal to the ab plane": "over 50"}, "hole_density_of_states_mass_mₑ": 23, "effective_density_of_valence_states_at_300_K_per_cm3": 2.7e+21, "valence_top_at": "zone-boundary point k = (0.5, 0, 0)", "distance_to_the_next_valence_band_of_its_spin_eV": 0.06, "distance_to_the_valence_top_of_the_other_spin_eV": 1.82}, "structure": {"cell": {"a": 6.797, "b": 6.918, "c": 7.056, "alpha": 89.84, "beta": 88.45, "gamma": 80.22}, "sites": [["Na", "2i", 0.2248, 0.1867, 0.04], ["Ce", "2i", 0.2146, 0.702, 0.4446], ["Cl", "2i", 0.056, 0.4937, 0.7519], ["Cl", "2i", 0.0755, 0.9928, 0.7259], ["Cl", "2i", 0.4084, 0.7976, 0.1297], ["Cl", "2i", 0.4213, 0.3087, 0.375]], "relaxed_in": "r²SCAN+U (U = 1 eV on Ce)", "starting_structure": "a guess, made by putting other elements into another crystal's structure, and relaxing or resizing it with learned potentials"}, "ground_state": {"method": "r²SCAN+U", "program": "dft", "energy_above_hull_meV_per_atom": 26, "magnetic_order": "ferromagnetic", "kind_of_order_is_decided_in_this_method": false}, "notes_on_the_results": {"notes": ["Electrons, whose edge lies at the zone-boundary point k = (0, 0, 0.5): 67 mₑ at 3° from a, 280 at 2° from the normal to the ac plane and 1100 along c, with a harmonic mean of 160. Their density-of-states mass, that of one band with both spins which would hold as many carriers as all their valleys do, is 19.5 mₑ. At the edge's own wavevector, the next band of its spin lies 0.05 eV higher. Among the states within 0.1 eV of the edge, that vertical distance falls to about 0.03 eV. The other spin's edge lies about 0.86 eV higher.", "The valence band comes within 0.02 eV of its top at the zone-boundary point k = (0, 0, 0.5) too.", "Holes, whose edge lies at the zone-boundary point k = (0.5, 0, 0): 590 mₑ at 9° from the normal to the ac plane, 2400 at 9° from a and 5600 normal to the ab plane, with a harmonic mean of 1300. Their band comes within 0.02 eV of that edge at the zone-boundary point k = (0, 0, 0.5), where the gap counts as direct. Their density-of-states mass, that of one band with both spins which would hold as many carriers as all their valleys do, is 22.6 mₑ. At the edge's own wavevector, the next band of its spin lies 0.08 eV lower. Among the states within 0.1 eV of the edge, that vertical distance falls to about 0.06 eV. The other spin's edge lies about 1.82 eV lower.", "HSE06 puts the conduction bottom at zone-boundary point k = (0.5, 0, 0), so the electrons' masses may differ from these.", "The gap of these bands, 1.96 eV, is well under HSE06's, 4.59, so their edges may be other states than the real ones, or have other shapes.", "The conduction band may be cerium's 4f, which r²SCAN misplaces.", "The remaining notes are on the crystal's structure and ground state.", "Learned potentials relaxed some other structures of this formula and put them higher, and DFT didn't calculate them, so one may still be lower.", "The magnetic order is undecided, since the lowest states are too close to rank with confidence.", "The gap depends on the order: in r²SCAN+U and on the same k-points, another state, with opposed spins and no net moment, has a gap that is 0.11 eV wider."], "on_the_method": {"known_error": "We have no test on magnets or on bands as narrow as its electrons' and holes', whose masses depend strongly on the functional and the U, and whose real carriers often hop as small polarons."}}, "run_times": {"this_property": ["r²SCAN+U single point with band energies, 4 runs (12 atoms, 144 k-points, spin-polarised): from 1.8 min to 2.2 min (both of those: bands at 320 k-points) on 16 vCPUs (Intel Xeon), summing to 7.9 min.", "BoltzTraP2, band interpolation and Boltzmann transport (12 atoms, 8 bands, 85 irreducible k-points): 5 s on 4 vCPUs (Intel Xeon).", "Together these used 2.1 vCPU-hours."]}}